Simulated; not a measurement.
{"formula": "Mg4IrPd2", "space_group": "R-3m", "property": "electric field gradients and quadrupole couplings", "method": {"name": "r²SCAN", "program": "our DFT code", "known_error": "These runs use's own PAW data, which differ from the ground state's."}, "notes": ["The gradients are for atoms at rest. Vzz is the tensor's principal value of largest size. A coupling is the size of eQVzz/h, for the isotope's tabulated quadrupole moment Q (Stone, IAEA, INDC(NDS)-0833, 2021). A site's number counts its element's sites in the structure's order.", "Spin–orbit coupling is left out, which can move the gradients at and beside Ir. In our tests it moved some heavy elements' by next to nothing, and Bi's in Bi₂Se₃ by over half."], "caution": "Some of these results are doubtful; see the notes after them.", "structure": {"cell": {"a": 4.462, "c": 21.124}, "sites": [["Mg", "6c", 0, 0, 0.1262], ["Mg", "6c", 0, 0, 0.3783], ["Ir", "3a", 0, 0, 0], ["Pd", "6c", 0, 0, 0.2533]], "relaxed_in": "r²SCAN", "starting_structure": "a calculated one from the Alexandria database"}, "values": {"sites": {"Mg1": {"Vzz_1e21_V_per_m2": -1.67, "asymmetry": 0.0, "isotope": "25Mg", "quadrupole_coupling_size_MHz": 8.02, "highest_NQR_line_MHz": 2.41}, "Mg2": {"Vzz_1e21_V_per_m2": 1.63, "asymmetry": 0.0, "isotope": "25Mg", "quadrupole_coupling_size_MHz": 7.84, "highest_NQR_line_MHz": 2.35}, "Ir": {"Vzz_1e21_V_per_m2": -1.87, "asymmetry": 0.0, "Vzz_axis": "along c (towards a neighbouring Mg)", "isotope": "191Ir", "quadrupole_coupling_size_MHz": 36.9, "highest_NQR_line_MHz": 18.4}, "Pd": {"Vzz_1e21_V_per_m2": 5.0, "asymmetry": 0.0, "isotope": "105Pd", "quadrupole_coupling_size_MHz": 79.8, "highest_NQR_line_MHz": 23.9}}}, "ground_state": {"method": "r²SCAN", "program": "our DFT code", "energy_above_hull_meV_per_atom": 96, "magnetic_order": "none"}, "notes_on_the_results": {"notes": ["By Löwdin's projections in our DFT code, Ir's d orbitals hold 8.73 electrons, and dxy + dx²−y² − (dxz + dyz)/2 − dz² is +0.05, with z along the axis of Vzz. These counts move charge from anions to cations, so they compare only between sites with like neighbours, and to about 0.03 electron. A positive imbalance makes Vzz more positive, but uneven p orbitals, which aren't counted, often outweigh it.", "The gradient at Pd is what is left of large parts that cancel. In our repeats of gradients over 0.3 × 10²¹ V/m² that passed our other checks, our DFT code's and VASP's sizes differed by over a quarter at 3 of 36 sites of Pd.", "The gradient at Ir is less sure than the known error says.", "At Mg1, Mg2 and Pd, a coarser mesh of k-points may change the gradient by up to a quarter, or by 0.04 × 10²¹ V/m² where it is small."]}, "run_times": {"this_property": ["Our DFT code, r²SCAN single point with electric field gradients (7 atoms, 4,000 k-points): 2.3 min on 4 vCPUs (Intel Xeon).", "Our DFT code, r²SCAN single point with electric field gradients on a coarser k-mesh as a check (7 atoms, 1,568 k-points): 46 s on 4 vCPUs (Intel Xeon).", "Our DFT code, r²SCAN single point (7 atoms, 864 k-points): 21 s on 4 vCPUs (Intel Xeon).", "Together these used 14 vCPU-minutes."]}}